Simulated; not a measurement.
{"formula": "SrMoN3", "space_group": "P1", "property": "point defect", "of": {"defect": "interstitial H"}, "method": {"name": "r²SCAN supercell at one k-point, searched from several starting structures in PBEsol, corrected for its size, and set against HSE06's band edges", "program": "VASP 6.6.1, with our DFT code for the band edges and the permittivity, and pydefect 0.10.1 for the correction", "known_error": "Hydrogen's levels were 0.07 eV from measured ones on average in eight semiconductors; formation energies were 0.5 eV off for Schottky and Frenkel pairs, nearly all in halides, and a like calculation of neutral oxygen vacancies was 0.8 eV off."}, "notes": ["Charges from +1 to −1 were calculated, in a supercell of 60 atoms whose images lie 9.7 Å apart. There, at one mean-value k-point, away from Γ, VASP relaxed eleven defect structures with PBEsol, and then, with r²SCAN, the best at each charge that the defect held. A relaxation stops, often at its first step in the second functional, once it is predicted to gain under 4 meV more in the first or 8 meV in the second, and that gain is counted. One that runs out of steps may have up to 50 meV left. The size correction (after Kumagai and Oba) uses a static permittivity of 13 to 22 by axis.", "Only its likeliest places were calculated, so a lower one may have been missed. Only the nearest neighbours are listed, so longer bonds may be left out."], "caution": "Some of these results are doubtful; see the notes after them.", "values": {"host_band_gap_eV": 1.42, "stable_charges": [1, 0], "transition_levels": [{"charges": "+1/0", "above_valence_band_eV": 1.38, "below_conduction_band_eV": 0.05, "kind": "shallow donor"}], "formation_energy_with_fermi_level_at_valence_band_top_eV": {"+1": -0.02, "0": 1.36}, "formation_energy_with_fermi_level_in_mid_gap_eV": 0.69, "growth_for_these_energies": {"favours_the_defect": "most", "chemical_potentials_from_elements_at_0_K_eV": {"H": -0.71}, "in_equilibrium_with": ["H₂ gas at 1000 K and 1 bar"]}}, "structure": {"cell": {"a": 3.665, "b": 6.319, "c": 6.616, "alpha": 109.94, "beta": 96.42, "gamma": 90.7}, "sites": [["Sr", "1a", 0, 0, 0], ["Sr", "1a", 0.0637, 0.5366, 0.4672], ["Mo", "1a", 0.4763, 0.5125, 0.984], ["Mo", "1a", 0.5392, 0.037, 0.4802], ["N", "1a", 0.0642, 0.1056, 0.4229], ["N", "1a", 0.5127, 0.337, 0.1422], ["N", "1a", 0.5221, 0.8096, 0.1673], ["N", "1a", 0.5531, 0.8701, 0.6455], ["N", "1a", 0.6517, 0.3822, 0.6819], ["N", "1a", 0.9462, 0.4907, 0.8427]], "relaxed_in": "r²SCAN", "starting_structure": "a calculated one from the Alexandria database"}, "ground_state": {"method": "r²SCAN", "program": "our DFT code", "energy_above_hull_meV_per_atom": 54, "magnetic_order": "none"}, "notes_on_the_results": {"notes": ["Aligned by the mean electrostatic potential, HSE06's valence-band top lies 0.44 eV below r²SCAN's, and its conduction-band bottom 0.15 eV above r²SCAN's, whose gap is 0.84 eV with the supercell's settings. Unless it is said below, a deep level stays put while those edges move, so its depth changes by that edge's shift.", "The level (+1/0) is shallow: no deeper state of its electron was found by a search that began in PBEsol, and a hydrogen-like model with a calculated band mass of 1 free-electron masses binds it by roughly 0.046 eV.", "At a charge of +1, it has 1 N at 1.03 Å.", "In r²SCAN the lowest state at a charge of −1 came from the proton's own structure, and lies 0.41 eV below the best from the other starting structures. From +1 to that state the H stays bonded to N, and the highest filled orbital then has its largest share, 20%, on one Mo.", "With the Fermi level at the valence-band top, the formation energy is 2.85 eV at a charge of −1. By these runs that charge is never stable, and in a larger cell the defect may not keep it.", "H₂ is taken as no richer than at 1000 K and 1 bar, and all else is at 0 K. With the Fermi level less than 0.02 eV above the valence-band top its energy is below zero, so it would form until it had pushed the Fermi level back.", "The remaining notes are on the crystal's structure and ground state.", "Learned potentials relaxed some other structures of this formula and put them higher, and DFT didn't calculate them, so one may still be lower.", "At its size, the gap in r²SCAN is typically 20 to 40% too narrow, by our tests, and can be under half the real one."]}, "run_times": {"this_property": ["Our DFT code, r²SCAN single point (10 atoms, 60 k-points): 8 s on 4 vCPUs (AMD EPYC).", "Our DFT code, HSE06 single point with band energies (10 atoms, 128 k-points, bands at 4 k-points): 2.5 min on 16 vCPUs (AMD EPYC).", "Our DFT code, r²SCAN single point with band energies (10 atoms, 128 k-points, bands at 4 k-points): 14 s on 4 vCPUs (AMD EPYC).", "Our DFT code, r²SCAN DFPT Γ-point phonons, permittivity and Born charges with their ground state (10 atoms, 180 k-points, further k-points of its own for the field's response): 71 s on 16 vCPUs (AMD EPYC).", "pydefect, finite-size charge corrections, 12 runs: 1 to 3 s each on 4 vCPUs, summing to 25 s.", "Its runs, timed or not, include those on the perfect crystal, and any on an element, but not those behind its hull of competing phases."]}}